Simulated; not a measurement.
{"formula": "Pb5I2F8", "space_group": "R3m", "property": "quasiparticle band gap", "method": {"name": "G₀W₀ from r²SCAN, without phonons or spin–orbit coupling, but for the values that name the coupling", "program": "dft", "known_error": "In our tests on nine simple compounds of Tl, Pb or Bi, G₀W₀ from r²SCAN was 0.3 eV too wide on average with spin–orbit coupling."}, "notes": ["For the gap with spin–orbit coupling, each band edge is moved as the coupling moves it in r²SCAN.", "Excitons absorb light below this gap: in our calculations on halides by 0.1 eV in a network with a narrow gap, as in PbI₂, and by 0.5 to 2.3 eV where the gap is wide or the complexes are separate, as in NaCl, LiF and Cs₂TiBr₆.", "The DFT code gives the quasiparticle levels, and our own scripts extrapolate them in plane waves and k-points and interpolate them onto a denser mesh of k-points.", "Coordinates of k are in the reciprocal axes of the conventional cell."], "caution": "The crystal's structure or ground state is in some doubt; see the notes after the results.", "structure": {"cell": {"a": 4.266, "c": 56.711}, "sites": [["Pb", "3a", 0, 0, 0], ["Pb", "3a", 0, 0, 0.0868], ["Pb", "3a", 0, 0, 0.2721], ["Pb", "3a", 0, 0, 0.4694], ["Pb", "3a", 0, 0, 0.5562], ["I", "3a", 0, 0, 0.7072], ["I", "3a", 0, 0, 0.8431], ["F", "3a", 0, 0, 0.1287], ["F", "3a", 0, 0, 0.2283], ["F", "3a", 0, 0, 0.3233], ["F", "3a", 0, 0, 0.4242], ["F", "3a", 0, 0, 0.5985], ["F", "3a", 0, 0, 0.7753], ["F", "3a", 0, 0, 0.9096], ["F", "3a", 0, 0, 0.9601]], "relaxed_in": "r²SCAN+rVV10", "starting_structure": "a calculated one from the Materials Project"}, "values": {"band_gap_eV": 4.57, "gap_type": "indirect", "valence_top_at": "Γ", "conduction_bottom_at": "zone-boundary point k = (0, 0.5, 1)", "least_direct_gap_eV": 5.12, "least_direct_gap_at": "zone-boundary point k = (0, 0.5, 1)", "numerical_error_eV": 0.07, "quasiparticle_weight_at_valence_top": 0.79, "quasiparticle_weight_at_conduction_bottom": 0.82, "gap_between_the_same_states_in_r²SCAN_eV": 3.23, "gap_between_the_same_states_with_bare_exchange_eV": 9.4, "band_gap_with_spin_orbit_eV": 3.81, "conduction_bottom_with_spin_orbit_at": "near k = (0, 0.4, 0.5)", "least_direct_gap_with_spin_orbit_eV": 4.47}, "ground_state": {"method": "r²SCAN+rVV10", "program": "dft", "energy_above_hull_meV_per_atom": 48, "band_gap_eV": 3.18, "band_gap_with_spin_orbit_eV": 2.45, "magnetic_order": "none"}, "notes_on_the_results": {"notes": ["G₀W₀ starts from r²SCAN without rVV10, whose gap on this structure is 3.23 eV.", "On 25 k-points, with the screening and the empty bands cut off at 100 eV, G₀W₀'s gap is an unconverged 4.53 eV. Extrapolating the mesh, from 16 and 25 points, changes that by −0.03 eV. Extrapolating the basis, by runs with harder PAW files and cutoffs of up to 260 eV on a coarser mesh, and by a remainder that is fitted to higher cutoffs in small cells, changes it by +0.07 eV. An edge lies between the mesh's points, where the correction is interpolated. The numerical error is about ±0.07 eV, mostly from the basis.", "The remaining notes are on the crystal's structure and ground state.", "The crystal's strongest bonds, judged by their lengths, formed layers before its relaxation, and now form a three-dimensional network."]}, "run_times": {"this_property": ["G₀W₀@r²SCAN quasiparticle energies with their ground state, 3 runs (15 atoms): from 44 s (4 k-points, 757 bands, 100 eV screening cutoff) to 1.9 min (16 k-points, 757 bands, 100 eV screening cutoff) on 4 vCPUs (Intel Xeon), summing to 3.8 min.", "G₀W₀@r²SCAN quasiparticle energies with their ground state, 3 runs (15 atoms): from 35 s (25 k-points, 757 bands, 100 eV screening cutoff) to 1.7 min (4 k-points, 2,937 bands, 260 eV screening cutoff) on 16 vCPUs (Intel Xeon), summing to 2.9 min.", "r²SCAN+rVV10 single point with band energies, 2 runs (15 atoms, 49 k-points, bands at 2 k-points): 22 to 32 s each on 4 vCPUs (Intel Xeon).", "r²SCAN single point, 2 runs (15 atoms): 13 s (49 k-points) and 20 s (169 k-points) on 4 vCPUs (AMD EPYC).", "r²SCAN single point with band energies, 2 runs (15 atoms, 49 k-points): 18 s (bands at 19 k-points) and 26 s (bands at 29 k-points) on 4 vCPUs (AMD EPYC).", "r²SCAN+SOC single point with band energies (15 atoms, 49 k-points, with a search for the band edges over many further k-points): 25 min on 16 vCPUs (Intel Xeon).", "r²SCAN single point with band energies (15 atoms, 49 k-points, bands at 2 k-points): 4 s on 4 vCPUs (AMD EPYC).", "Together these used 7.9 vCPU-hours."]}}